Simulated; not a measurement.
{"formula": "Sc3TiGa4", "space_group": "Pmma", "property": "orbital make-up of the electronic states", "method": {"name": "r²SCAN, with Löwdin's projections of the states", "program": "our DFT code", "known_error": "In our tests on 61 crystals, our DFT code and VASP agreed within 0.05 eV on a centre and 1 point on a share nine times in ten, but another choice of orbitals often changes a share by 10 to 60% of itself, and typically moves a centre by 0.1 eV, or by 0.3 for an early metal's d and 0.7 for a metal's p."}, "notes": ["Our DFT code projects the states on free atoms' orbitals, made orthogonal by Löwdin's method, and our own script averages over energy, so counts and shares are approximate.", "A shell's centre is the mean energy of the middle 80% of its filled states, over all its element's atoms, and its marks are the means around their 10% and 90% points. Its count includes its share of the bonds, so a formally empty shell has one too.", "Energies are from the Fermi level, and states are counted down to −17 eV. A shell may have gaps between its marks, so its centre is a mean and needn't be a level. Weight in a distant band can pull a mark far out, and the centre too.", "Densities of states are of both spins, and are converged to about 5%, except beside narrow peaks and in dips. Those at the Fermi level are averaged over about 0.1 eV, so beside a steep edge they take in its tail.", "The rest of the states lies in shells that aren't named, such as most elements' outer s, or in no orbital, as between the atoms. Most metals' empty p shells aren't projected on, so their neighbours' counts and shares take in part of that weight.", "The d shell of Sc is wide enough to take in part of the neighbours' states, so its weight in the filled states and at the Fermi level can be too high.", "The remaining notes are on the crystal's structure and ground state.", "r²SCAN can give a metal moments that are too large, or that the real one lacks, and can choose the wrong order."], "values": {"filled_shells": {"Sc 3d": {"electrons_per_atom": 1.9, "centre_eV": -1.99, "lower_mark_eV": -5.8, "upper_mark_eV": -0.3}, "Ti 3d": {"electrons_per_atom": 2.9, "centre_eV": -1.52, "lower_mark_eV": -4.4, "upper_mark_eV": -0.3}, "Ga 4s": {"electrons_per_atom": 1.2, "centre_eV": -6.79, "lower_mark_eV": -8.9, "upper_mark_eV": -3.4}, "Ga 4p": {"electrons_per_atom": 2.4, "centre_eV": -2.88, "lower_mark_eV": -6.9, "upper_mark_eV": -1.0}}, "states_at_the_fermi_level_per_eV_per_atom": 0.39, "mean_states_per_eV_per_atom_in_ranges_from_the_fermi_level": {"−1.5 to 0 eV": 0.55, "−0.3 to 0 eV": 0.44, "0 to 0.3 eV": 0.5, "0 to 1.5 eV": 0.81}, "shares_at_the_fermi_level_percent": {"Sc 3d": 59, "Ti 3d": 16, "Ga 4p": 16, "Ga 4s": 4, "the rest": 5}, "states_at_the_fermi_level_per_eV_per_atom_of_its_element": {"Sc 3d": 0.61, "Ti 3d": 0.5, "Ga 4s": 0.031, "Ga 4p": 0.12}}, "structure": {"cell": {"a": 9.521, "b": 6.125, "c": 4.907}, "sites": [["Sc", "2a", 0, 0, 0], ["Sc", "2e", 0.25, 0, 0.3905], ["Sc", "2f", 0.25, 0.5, 0.3726], ["Ti", "2b", 0, 0.5, 0], ["Ga", "4h", 0, 0.2616, 0.5], ["Ga", "4k", 0.25, 0.2613, 0.8698]], "relaxed_in": "r²SCAN", "starting_structure": "a calculated one from the Alexandria database"}, "ground_state": {"method": "r²SCAN", "program": "our DFT code", "energy_above_hull_meV_per_atom": 71, "magnetic_order": "ferromagnetic"}, "notes_on_the_results": {"notes": ["Within 1.5 eV of the Fermi level the density of states, per eV and atom and averaged over about 0.1 eV, is highest (1.09) at the upper end of that range. Within 1.5 eV of the Fermi level it is lowest (0.35) at −0.60 eV."]}, "run_times": {"this_property": ["Our DFT code, r²SCAN single point with density of states (16 atoms, 168 k-points, 1,078-point k-mesh for the density of states, spin-polarised): 73 s on 16 vCPUs (AMD EPYC)."]}}